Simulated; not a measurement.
{"formula": "Bi2Sn2O7", "space_group": "Fd-3m", "property": "refractive index and optical absorption", "method": {"name": "r²SCAN by independent particles, moved to HSE06's gap, without excitons, local fields, phonons or spin–orbit coupling", "program": "dft", "known_error": "In our tests on 54 crystals with direct gaps over 1.2 eV, it missed the refractive index measured below the gap by 3% on average, while Abbe numbers were about a quarter too high, and absorption near the edge was often only half the measured."}, "notes": ["If p, d or f levels of Bi form a band edge, spin–orbit coupling mixes them, which can brighten a weak or forbidden transition, though not one that parity forbids.", "The onsets share the error of HSE06's gap. In our tests on 56 compounds of Tl, Pb or Bi, HSE06 without spin–orbit coupling missed the measured gap by 0.5 eV on average, and was usually too wide.", "Coordinates of k are in the reciprocal axes of the conventional cell.", "The remaining notes are on the crystal's structure and ground state.", "A real form can lie above another if it is made at high pressure or temperature. DFT can also misrank two forms, as r²SCAN puts rutile above anatase, and hcp Co above bcc.", "With spin–orbit coupling a gap in r²SCAN is usually too narrow, so it needn't be nearer the real one than the gap without."], "caution": "Some of these results are doubtful; see the notes after them.", "values": {"refractive_index_at_long_wavelengths": 2.25, "electronic_permittivity": 5.07, "refractive_index_at_589_nm": 2.33, "abbe_number": 22, "onset_of_direct_absorption_at_1_per_μm_eV": 4.31, "onset_above_band_gap_eV": 0.49, "onset_of_direct_absorption_at_10_per_μm_eV": 4.79, "direct_absorption_at_589_nm_per_μm": 0, "efficiency_of_an_ideal_solar_cell_0.5_μm_thick_by_direct_absorption_percent": 0.0}, "structure": {"origin_choice": 2, "cell": {"a": 10.625}, "sites": [["Bi", "16c", 0, 0, 0], ["Sn", "16d", 0.5, 0.5, 0.5], ["O", "8a", 0.125, 0.125, 0.125], ["O", "48f", 0.4191, 0.125, 0.125]], "relaxed_in": "r²SCAN", "starting_structure": "a calculated one from the Materials Project"}, "ground_state": {"method": "r²SCAN", "program": "dft", "energy_above_hull_meV_per_atom": 22, "magnetic_order": "none"}, "notes_on_the_results": {"notes": ["Every transition is moved up by 0.73 eV, which makes the least direct gap 4.21 eV, as in HSE06. The band gap in HSE06 is 3.83 eV, and without phonons nothing is absorbed between the two.", "The transition across r²SCAN's least direct gap, at a point near k = (0.89, 0, 0), is forbidden or nearly so: its Kane energy 2|p|²/m is under 0.01 eV. The first transition at that point whose mean Kane energy is 1 eV or more lies 0.61 eV higher.", "Up to 11 eV, the mean ε₂, smoothed, has peaks of 6.7 at 5.0 eV, 7.5 at 5.5 eV, 9.7 at 7.0 eV and 3.4 at 10.6 eV.", "Spin–orbit coupling, which is left out, narrows the least direct gap by 0.53 eV, and may move the onsets by as much.", "The remaining notes are on the crystal's structure and ground state.", "The crystal lies 22 meV per atom above another structure of this formula, one from OQMD in space group Cc.", "Without spin–orbit coupling, a wide gap in r²SCAN of an oxide of Bi is typically within about 10% of the measured edge of absorption."]}, "run_times": {"this_property": ["HSE06 single point with band energies (22 atoms, 16 k-points, bands at 2 k-points): 18 s on 16 vCPUs (AMD EPYC).", "r²SCAN single point with independent-particle optics, 2 runs (22 atoms, 4×4×4 k-mesh): 12 s (1 k-point for the optics, 35 empty bands) and 2.6 min (65 empty bands) on 4 vCPUs (AMD EPYC).", "Together these used 16 vCPU-minutes."]}}